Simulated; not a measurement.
{"formula": "NaTlNbCl6", "space_group": "P-31c", "property": "magnetic ordering temperature, exchange couplings and magnons", "method": {"name": "r²SCAN+rVV10 fit to collinear orders' energies, with a classical Monte Carlo", "program": "The DFT code and UppASD 6.0.2", "known_error": "On insulators in our tests, it came within a quarter of the measured ordering temperature for 8 of 17, and was mostly too high."}, "notes": ["These values belong to the calculated collinear order, which may well not be the real one, and another order would have others.", "The Curie–Weiss temperature is much rougher than an ordering temperature, and can have the wrong sign where couplings compete.", "With the same couplings, quantum spins S would have mean-field and Curie–Weiss temperatures (S + 1)/S times as large as these classical ones.", "The values leave out spin–orbit coupling.", "The remaining notes are on the crystal's structure and ground state.", "Without a U, the gap in r²SCAN+rVV10 of a compound with moments on an open d shell can be several times too narrow.", "r²SCAN+rVV10 can choose the wrong magnetic order, or give one to a crystal that really has none."], "caution": "Some of these results are doubtful; see the notes after them.", "values": {"curie_temperature_K": null}, "structure": {"cell": {"a": 6.87, "c": 12.762}, "sites": [["Na", "2c", "1/3", "2/3", 0.25], ["Tl", "2b", 0, 0, 0], ["Nb", "2d", "2/3", "1/3", 0.25], ["Cl", "12i", 0.0366, 0.3921, 0.6386]], "relaxed_in": "r²SCAN+rVV10", "starting_structure": "a calculated one from the Alexandria database"}, "ground_state": {"method": "r²SCAN+rVV10", "program": "dft", "energy_above_hull_meV_per_atom": 54, "magnetic_order": "ferromagnetic", "kind_of_order_is_decided_in_this_method": false}, "notes_on_the_results": {"notes": ["Those differ slightly, which adds to the error of any difference between the runs, and can by itself fail a check.", "The fit is too poor for any of the figures below to be given as a value. Such a misfit comes from couplings of more than two spins, from orbitals that are filled differently in different orders, or from longer couplings than could be fitted.", "The couplings are from the energies of collinear orders, with the relaxed crystal held. 9 runs were made, in cells of up to 36 atoms, of which 1 is left out, for moments that changed their sizes or directions. The k-meshes have 24 to 48 points. The order's distortion, which is averaged out of the structure, is left out of these runs too. It lowers the calculated order, so the model can understate that order's stability and its ordering temperature.", "They are fitted to E = −Σ J e·e over pairs of unit vectors, so a positive J favours parallel spins. There are 2 couplings, out to 7.5 Å, which take in those of longer bonds. Of the couplings, 1 is too small to tell from none, and taken as none. The fit misses the energies by 3.8 meV per spin, where those energies span 12 meV per spin. The spins are Nb 1.0 μB, by the orders' net moments.", "The chief couplings in meV, each with the first atom's number of such neighbours: Nb–Nb +1.35 (6 at 7.51 Å).", "All of one atom's couplings add up to: Nb +8.12 meV.", "In the model this order is stable against every small turn, so no spiral, canting or other order lies lower.", "In a classical Monte Carlo (UppASD) it orders at 23 K, against 31 K in mean field. The Curie–Weiss temperature is +31 K for these classical spins.", "Magnons, by UppASD's linear spin-wave theory without anisotropy: their band is 32 meV wide, and the stiffness D of ħω = Dq² is 110 meV Å², the geometric mean of three principal values that run from 64 to 330. That is an exchange stiffness A of 0.17 pJ/m.", "The remaining notes are on the crystal's structure and ground state.", "The magnetic order is undecided, since the lowest states are too close to rank with confidence.", "The gap depends on the order: in r²SCAN+rVV10 and on the same k-points, another state, with opposed spins and no net moment, has a gap that is 0.15 eV wider.", "A distortion to a lower symmetry strains the crystal by up to 0.8% and shifts atoms by up to 0.03 Å, which is averaged out in the structure that is given."]}, "run_times": {"this_property": ["r²SCAN+rVV10 single point, 4 runs (48 k-points, spin-polarised): from 27 s to 1.7 min (both of those: 18 atoms) on 16 vCPUs (Intel Xeon), summing to 4.9 min.", "r²SCAN+rVV10 single point, 5 runs (36 atoms, 24 k-points, spin-polarised): 33 to 58 s each on 16 vCPUs (Intel Xeon), summing to 3.6 min.", "UppASD, classical Heisenberg Monte Carlo temperature scan with the model's ground state and spin waves (2 spins and 6 couplings per cell, supercells of some thousands of spins): 17 s on 16 vCPUs (Intel Xeon).", "Together these used 2.3 vCPU-hours."]}}